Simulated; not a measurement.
{"formula": "CaLaPd", "space_group": "P2_1/c", "property": "relaxed structure and formation energy", "method": {"name": "r²SCAN", "program": "dft", "known_error": "On alloys and other crystals with few anions or none in our tests, it missed measured formation enthalpies by 0.05 eV per atom and volumes by 1.5% on average. Its competing phases and elements may have used any of our builds. Put on one zero, their energies agreed within 0.13 meV per atom in nine of ten, but about one magnetic run in fifty ended in another state."}, "notes": ["A learned potential took the relaxation's first steps, and DFT finished it. No distortion of lower symmetry was looked for, except any that an order of spins or orbitals brings, so the crystal may be unstable against one.", "The hull is built from a list of measured and predicted phases of these elements, in the same method. Most of those were relaxed by a learned potential and then loosely by DFT, which in a few left the potential's cell as it was.", "In our tests the cohesive energies of 22 transition metals missed by 0.4 eV per atom on average, and a compound carries its elements' errors in proportion.", "The states at the Fermi level are averaged over about 0.1 eV.", "The formation energy is relative to fcc Ca, double hcp La and fcc Pd (ferromagnetic in r²SCAN, unlike the real metal; the moments lower that metal by about 10 meV per Pd atom)."], "structure": {"cell": {"a": 7.051, "b": 7.298, "c": 7.335, "beta": 97.24}, "sites": [["Ca", "4e", 0.1796, 0.1735, 0.3395], ["La", "4e", 0.3194, 0.6876, 0.4805], ["Pd", "4e", 0.4398, 0.0406, 0.687]], "relaxed_in": "r²SCAN", "before_relaxation": {"source": "a calculated one from the Alexandria database", "space_group": "P2_1/c", "cell": {"a": 6.969, "b": 7.311, "c": 7.388, "beta": 96.96}, "sites": [["Ca", "4e", 0.177, 0.1719, 0.3385], ["La", "4e", 0.3176, 0.6855, 0.4841], ["Pd", "4e", 0.4362, 0.0404, 0.6862]]}}, "values": {"formation_energy_eV_per_atom": -0.51, "energy_above_hull_meV_per_atom": 63, "cohesive_energy_eV_per_atom": 3.88, "band_gap_eV": 0.0, "states_at_fermi_level_per_eV_per_atom": 0.87, "unenhanced_sommerfeld_coefficient_mJ_per_K2_per_mol_of_atoms": 2.04, "density_g_per_cm3": 5.06, "volume_Å3_per_atom": 31.2, "magnetic_order": "none", "dimensions_of_bonding": 3, "is_polar": false, "nearest_neighbours_Å": {"La–Pd": 2.93, "Ca–Pd": 3.08}, "neighbours": {"Ca": "3 Pd (1 at 3.08, 1 at 3.10 and 1 at 3.13 Å), 6 La at 3.75 to 4.04 Å and 2 Ca at 3.83 Å", "La": "4 Pd at 2.93 to 3.05 Å, 3 La (1 at 3.73 and 2 at 3.78 Å) and 6 Ca at 3.75 to 4.04 Å", "Pd": "4 La at 2.93 to 3.05 Å, 1 Pd at 3.03 Å and 3 Ca (1 at 3.08, 1 at 3.10 and 1 at 3.13 Å)"}, "lowest_mixture_of_other_formulas": [{"formula": "Ca5Pd2", "space_group": "C2/c", "share_of_atoms": 0.467, "formation_energy_eV_per_atom": -0.484, "structure_is_from": "the Materials Project"}, {"formula": "La7Pd3", "space_group": "P6_3mc", "share_of_atoms": 0.333, "formation_energy_eV_per_atom": -0.534, "structure_is_from": "the Materials Project"}, {"formula": "LaPd", "space_group": "Cmcm", "share_of_atoms": 0.2, "formation_energy_eV_per_atom": -0.844, "structure_is_from": "the Materials Project"}], "energy_above_that_mixture_meV_per_atom": 63}, "notes_on_the_results": {"notes": ["Another structure of this formula, one built by analogy with a form of LaMgPd, in space group P-62m, lies 38 meV per atom above the crystal.", "No lower state came from starting with parallel or opposed spins."]}, "run_times": {"relaxation_and_ground_state": ["The learned potential PET-MAD, first guess at the structure, which DFT may not use (12 atoms): 12 s on 4 vCPUs (AMD EPYC).", "r²SCAN single point, 3 runs (12 atoms): from 23 s (96 k-points, light settings) to 1.7 min (36 k-points, spin-polarised) on 4 vCPUs (Intel Xeon), summing to 2.6 min.", "r²SCAN single point, 14 runs: from 14 s to 98 s (both of those: 12 atoms, 90 k-points, spin-polarised, light settings) on 16 vCPUs, summing to 8.0 min.", "r²SCAN relaxation (12 atoms, 108 k-points, 6 steps): 27 s on 16 vCPUs (Intel Xeon).", "r²SCAN single point with band energies (12 atoms, 126 k-points, bands at 197 k-points): 11 s on 16 vCPUs (AMD EPYC).", "Together these used 2.5 vCPU-hours."]}}